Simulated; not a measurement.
{"material": "amorphous Si₀.₆Zr₀.₄O₂ on GaAs", "family": "amorphous insulators on silicon, germanium and other cubic channels", "design": {"channel": "GaAs", "host": "Si", "guest": "Zr", "share": 0.4, "nitrogen": 0}, "what": "one periodic stack of amorphous Si₀.₆Zr₀.₄O₂ and GaAs(001), with two interfaces", "formula": "Ga48Zr18As40O102Si27", "method": "A stack is periodic, with two abrupt interfaces on GaAs(001), and has no native oxide, interlayer, hydrogen or fixed charge. Both of the channel's faces end in Ga. The insulator has just enough extra anions to take the electrons of the faces' cut bonds. The insulator was melted and quenched between the faces by the learned potential PET-MAD, with every mass set to 25 u, under restraints that keep the channel whole, its back bonds free of anions, the anions apart and the film unpolarised. Then r²SCAN relaxed it for up to about eight steps at one k-point, with the channel's inner planes held, and lined up the two sides by the potentials at their atoms. The insulator's edges are medians over 6 cells of the glass alone, which PET-MAD quenched and r²SCAN relaxed. They are from PBE0 with 1/ε∞ of exact exchange, in one snapshot of PET-MAD's zero-point and 300 K vibrations. The channel's edges are HSE06's at r²SCAN's lattice, with the valence edge raised as spin–orbit coupling raises r²SCAN's. The code is our DFT code, but for the channel's lattice and spin–orbit shift and the glass's ε∞, which are VASP's.", "check_against_measurements": {"summary": "This method failed its check, against internal photoemission from one group on 12 channels and photoemission from seven groups on silicon. Between channels, a change in the insulator's conduction edge over the channel's valence edge was 0.68 eV off (root mean square), where 0.5 was allowed and predicting no change gives 0.70. A change of insulator was 0.69 eV off for electrons, against 0.64, and 0.87 for holes, against 0.92. Without silica, both were about twice as far off as predicting no change. Against internal photoemission, the conduction edges of insulators other than silica lay 0.5 eV too low on silicon, on average, and 0.5 eV too high on germanium. Barriers for holes were 0.7 eV too high on average, and Al₂O₃'s and HfO₂'s on silicon 0.9 to 2.3 eV too high. Nine of the alloy channels weren't compared, SiGe among them. The channel's gap, which the barrier for electrons subtracts, is unchecked, as are the density, the permittivity and the bonds.", "properties": {}}, "caveats": ["The potential feels no long-range field, and it sets where the ions near the interface end up, and so the interface's dipole. Melting eight pairs again in r²SCAN moved their mean barriers by up to 0.7 eV, and the standard errors leave that out.", "A stack has a gap if r²SCAN gives it over 0.3 eV at its one k-point. The others are averaged in, and the mean is unsound if they are the majority.", "By our own rule, a cell is partly crystallised if its cations' strongest Bragg peak is over half a perfect crystal's. Glassy ones have 0.15 to 0.4 of it, and some lie between.", "The hybrid's gaps of these glasses can miss those of real films by about 2 eV either way. Silica's is 9.9 eV against a measured 8.9 (Afanas'ev and Stesmans, 2000)."], "this_stack": {"electron_barrier_ev": 2.216, "hole_barrier_ev": 4.309, "r2scan_gap_at_one_k_point_ev": 1.725}, "mean_of_all_stacks": {"electron_barrier_ev": 2.834, "hole_barrier_ev": 3.685, "percent_with_a_gap": 100.0}, "partly_crystallised": false, "strongest_bragg_peak_of_the_cations": 0.177, "mean_atom_of_the_channel_faces": {"bonds_to_insulator_anions": 2.062, "bonds_to_insulator_cations": 0.0, "bonds_along_the_face": 0.125, "share_with_under_four_bonds": 0.062}, "largest_force_left_ev_angstrom": 0.342, "quench_ps": 13.8, "structure_from_learned_potential": {"lattice_angstrom": [[11.336, 0.0, 0.0], [0.0, 11.336, 0.0], [0.0, 0.0, 31.888]], "sites_fractional": [["Ga", 0.0071, 0.0039, 0.4388], ["Ga", 0.221, 0.2224, 0.4402], ["Ga", 0.0284, 0.5134, 0.4457], ["Ga", 0.3053, 0.786, 0.4487], ["Ga", 0.5229, 0.9963, 0.4413], ["Ga", 0.7139, 0.2054, 0.448], ["Ga", 0.5065, 0.487, 0.4419], ["Ga", 0.8267, 0.7593, 0.4626], ["As", 0.1248, 0.3734, 0.3993], ["As", 0.3788, 0.1215, 0.4013], ["As", 0.1434, 0.8738, 0.4026], ["As", 0.3926, 0.6348, 0.4018], ["As", 0.6333, 0.3647, 0.4001], ["As", 0.8701, 0.1258, 0.4003], ["As", 0.6464, 0.8653, 0.401], ["As", 0.886, 0.6282, 0.4048], ["Ga", 0.9958, 0.2507, 0.3559], ["Ga", 0.2549, 0.0021, 0.3556], ["Ga", 0.0068, 0.7519, 0.3577], ["Ga", 0.2559, 0.5053, 0.3577], ["Ga", 0.4985, 0.2514, 0.3559], ["Ga", 0.7479, 0.9986, 0.3556], ["Ga", 0.5123, 0.7595, 0.356], ["Ga", 0.7524, 0.5012, 0.3578], ["As", 0.125, 0.125, 0.3111], ["As", 0.375, 0.375, 0.3111], ["As", 0.125, 0.625, 0.3111], ["As", 0.375, 0.875, 0.3111], ["As", 0.625, 0.125, 0.3111], ["As", 0.875, 0.375, 0.3111], ["As", 0.625, 0.625, 0.3111], ["As", 0.875, 0.875, 0.3111], ["Ga", 0.0, 0.0, 0.2666], ["Ga", 0.25, 0.25, 0.2666], ["Ga", 0.0, 0.5, 0.2666], ["Ga", 0.25, 0.75, 0.2666], ["Ga", 0.5, 0.0, 0.2666], ["Ga", 0.75, 0.25, 0.2666], ["Ga", 0.5, 0.5, 0.2666], ["Ga", 0.75, 0.75, 0.2666], ["As", 0.125, 0.375, 0.2222], ["As", 0.375, 0.125, 0.2222], ["As", 0.125, 0.875, 0.2222], ["As", 0.375, 0.625, 0.2222], ["As", 0.625, 0.375, 0.2222], ["As", 0.875, 0.125, 0.2222], ["As", 0.625, 0.875, 0.2222], ["As", 0.875, 0.625, 0.2222], ["Ga", 0.0, 0.25, 0.1778], ["Ga", 0.25, 0.0, 0.1778], ["Ga", 0.0, 0.75, 0.1778], ["Ga", 0.25, 0.5, 0.1778], ["Ga", 0.5, 0.25, 0.1778], ["Ga", 0.75, 0.0, 0.1778], ["Ga", 0.5, 0.75, 0.1778], ["Ga", 0.75, 0.5, 0.1778], ["As", 0.125, 0.125, 0.1333], ["As", 0.375, 0.375, 0.1333], ["As", 0.125, 0.625, 0.1333], ["As", 0.375, 0.875, 0.1333], ["As", 0.625, 0.125, 0.1333], ["As", 0.875, 0.375, 0.1333], ["As", 0.625, 0.625, 0.1333], ["As", 0.875, 0.875, 0.1333], ["Ga", 0.999, 0.0045, 0.0912], ["Ga", 0.2454, 0.2574, 0.0885], ["Ga", 0.9968, 0.5002, 0.0893], ["Ga", 0.2598, 0.7411, 0.0927], ["Ga", 0.5045, 0.0027, 0.0881], ["Ga", 0.7415, 0.2569, 0.0876], ["Ga", 0.5034, 0.4992, 0.0865], ["Ga", 0.7437, 0.7535, 0.089], ["As", 0.1208, 0.3828, 0.0419], ["As", 0.3634, 0.1202, 0.0472], ["As", 0.1272, 0.8657, 0.0567], ["As", 0.3812, 0.6373, 0.0426], ["As", 0.6032, 0.3607, 0.0394], ["As", 0.8785, 0.1311, 0.0468], ["As", 0.6315, 0.8836, 0.0417], ["As", 0.8661, 0.6237, 0.0453], ["Ga", 0.9887, 0.2594, 0.9993], ["Ga", 0.2512, 0.9708, 0.009], ["Ga", 0.9984, 0.7602, 0.0124], ["Ga", 0.2215, 0.5424, 0.0043], ["Ga", 0.4397, 0.1751, 0.9812], ["Ga", 0.7901, 0.9806, 0.0017], ["Ga", 0.4832, 0.7911, 0.9966], ["Ga", 0.7564, 0.4734, 0.007], ["Zr", 0.0002, 0.3185, 0.6094], ["O", 0.4663, 0.554, 0.9138], ["O", 0.8923, 0.9797, 0.7967], ["Si", 0.5491, 0.8127, 0.687], ["O", 0.595, 0.4417, 0.5913], ["O", 0.5915, 0.1538, 0.9696], ["O", 0.5587, 0.9632, 0.5518], ["O", 0.2413, 0.2697, 0.4988], ["O", 0.2927, 0.5057, 0.5231], ["O", 0.6454, 0.8508, 0.6533], ["Si", 0.5139, 0.9801, 0.7675], ["O", 0.2947, 0.823, 0.7478], ["Si", 0.7089, 0.7039, 0.7397], ["Zr", 0.4503, 0.5167, 0.5686], ["Zr", 0.4479, 0.8447, 0.5364], ["O", 0.9189, 0.8796, 0.9846], ["Si", 0.1167, 0.5435, 0.793], ["O", 0.4364, 0.2239, 0.6261], ["O", 0.3716, 0.1498, 0.8629], ["O", 0.1088, 0.6666, 0.9793], ["Zr", 0.6758, 0.1394, 0.9169], ["O", 0.7691, 0.2317, 0.772], ["O", 0.0918, 0.9596, 0.744], ["O", 0.0256, 0.5015, 0.6089], ["O", 0.2989, 0.7317, 0.5059], ["O", 0.4287, 0.3514, 0.5433], ["O", 0.5892, 0.7231, 0.9575], ["O", 0.1959, 0.2959, 0.8784], ["O", 0.3474, 0.0245, 0.6473], ["O", 0.8995, 0.2283, 0.6456], ["O", 0.5623, 0.2614, 0.8913], ["O", 0.811, 0.0481, 0.9496], ["O", 0.6823, 0.2001, 0.6718], ["O", 0.1112, 0.6337, 0.5463], ["Si", 0.8369, 0.006, 0.8409], ["Si", 0.3249, 0.5606, 0.9184], ["O", 0.8715, 0.3872, 0.5724], ["O", 0.6521, 0.7228, 0.7887], ["O", 0.9518, 0.4478, 0.8999], ["O", 0.7548, 0.8947, 0.856], ["O", 0.3239, 0.1914, 0.9425], ["O", 0.3433, 0.8488, 0.5874], ["O", 0.9075, 0.7204, 0.5153], ["O", 0.0831, 0.3479, 0.6847], ["O", 0.8597, 0.6635, 0.6262], ["O", 0.0833, 0.5252, 0.7445], ["Si", 0.3167, 0.6975, 0.768], ["O", 0.6767, 0.7395, 0.4868], ["O", 0.0561, 0.6544, 0.8985], ["O", 0.2133, 0.1603, 0.7152], ["Zr", 0.5862, 0.3014, 0.6353], ["Si", 0.5474, 0.6922, 0.8224], ["O", 0.1793, 0.4229, 0.8093], ["Si", 0.6421, 0.6321, 0.5163], ["O", 0.1483, 0.0925, 0.8941], ["O", 0.1045, 0.9567, 0.5307], ["O", 0.2005, 0.656, 0.7953], ["Zr", 0.9435, 0.8911, 0.5367], ["Si", 0.8756, 0.3079, 0.7904], ["O", 0.8135, 0.2736, 0.9054], ["Si", 0.8407, 0.3954, 0.9288], ["O", 0.1963, 0.8738, 0.6562], ["Si", 0.0655, 0.8203, 0.6446], ["Si", 0.3305, 0.8837, 0.6353], ["O", 0.9304, 0.5115, 0.6836], ["O", 0.57, 0.7678, 0.867], ["O", 0.4175, 0.6992, 0.806], ["Zr", 0.2508, 0.9857, 0.726], ["O", 0.6763, 0.2218, 0.5813], ["Si", 0.2609, 0.4004, 0.8498], ["Zr", 0.6217, 0.6213, 0.9119], ["O", 0.9683, 0.2484, 0.8221], ["O", 0.0559, 0.2182, 0.5652], ["O", 0.5354, 0.6825, 0.5493], ["O", 0.5992, 0.6859, 0.7067], ["O", 0.7876, 0.0322, 0.627], ["Si", 0.3394, 0.3725, 0.5049], ["O", 0.4173, 0.8984, 0.4747], ["Zr", 0.1547, 0.1202, 0.5301], ["Si", 0.139, 0.7238, 0.932], ["O", 0.9977, 0.5631, 0.8242], ["O", 0.2792, 0.4798, 0.9562], ["O", 0.5822, 0.9969, 0.8961], ["Zr", 0.9425, 0.5644, 0.5457], ["O", 0.123, 0.0453, 0.9853], ["O", 0.0036, 0.8483, 0.6001], ["O", 0.5499, 0.423, 0.6791], ["Si", 0.3222, 0.145, 0.6176], ["O", 0.8553, 0.0766, 0.7059], ["O", 0.5377, 0.9274, 0.8153], ["Zr", 0.8107, 0.8405, 0.6309], ["O", 0.1558, 0.6057, 0.4629], ["Si", 0.4741, 0.2495, 0.8527], ["O", 0.3898, 0.3852, 0.4586], ["Si", 0.6105, 0.9092, 0.8589], ["O", 0.793, 0.8122, 0.7296], ["Zr", 0.7158, 0.3705, 0.5448], ["O", 0.9718, 0.4715, 0.4972], ["O", 0.7484, 0.5617, 0.5394], ["O", 0.3598, 0.6016, 0.7344], ["O", 0.6276, 0.065, 0.7623], ["Zr", 0.9199, 0.9432, 0.7356], ["O", 0.2093, 0.224, 0.6367], ["O", 0.378, 0.5464, 0.6225], ["Si", 0.2053, 0.6211, 0.5098], ["O", 0.0092, 0.2083, 0.9451], ["Si", 0.6677, 0.1617, 0.7956], ["O", 0.8285, 0.6277, 0.8716], ["O", 0.9289, 0.0521, 0.8772], ["O", 0.5657, 0.5213, 0.4969], ["O", 0.7346, 0.4926, 0.9386], ["Si", 0.2678, 0.171, 0.8972], ["O", 0.7836, 0.5868, 0.7514], ["O", 0.9109, 0.9018, 0.4702], ["O", 0.8769, 0.3793, 0.9789], ["O", 0.8074, 0.4057, 0.819], ["O", 0.3865, 0.0386, 0.7632], ["O", 0.1032, 0.8581, 0.9292], ["O", 0.419, 0.8057, 0.665], ["Si", 0.9717, 0.5912, 0.6438], ["O", 0.2776, 0.6959, 0.9245], ["O", 0.5345, 0.8883, 0.7295], ["O", 0.7789, 0.8668, 0.572], ["O", 0.5503, 0.2283, 0.8106], ["O", 0.2599, 0.5211, 0.8755], ["Zr", 0.7147, 0.0479, 0.5644], ["O", 0.7321, 0.1104, 0.839], ["O", 0.1123, 0.1135, 0.465], ["O", 0.3706, 0.8961, 0.9815], ["Si", 0.2087, 0.2724, 0.6859], ["O", 0.3954, 0.3659, 0.8416], ["O", 0.0787, 0.6808, 0.6557], ["Si", 0.9625, 0.5759, 0.8749], ["Zr", 0.7703, 0.5676, 0.8131], ["O", 0.9365, 0.3581, 0.7489], ["Zr", 0.4045, 0.5086, 0.6835], ["O", 0.6043, 0.5682, 0.8407], ["O", 0.8608, 0.0516, 0.5347], ["Si", 0.0076, 0.4349, 0.7158], ["O", 0.2918, 0.107, 0.5709], ["O", 0.6167, 0.0957, 0.4718], ["O", 0.961, 0.8714, 0.6748], ["Zr", 0.0109, 0.2178, 0.8818], ["Si", 0.8049, 0.134, 0.6634], ["O", 0.3057, 0.3714, 0.6945], ["Zr", 0.01, 0.0025, 0.9432], ["O", 0.7468, 0.2955, 0.4932]]}, "structure_after_r2scan": {"lattice_angstrom": [[11.336, 0.0, 0.0], [0.0, 11.336, 0.0], [0.0, 0.0, 31.888]], "sites_fractional": [["Ga", 0.0064, 0.9986, 0.4358], ["Ga", 0.2174, 0.2229, 0.4385], ["Ga", 0.0221, 0.5101, 0.4433], ["Ga", 0.3014, 0.7824, 0.4454], ["Ga", 0.5258, 0.9939, 0.4447], ["Ga", 0.7221, 0.1951, 0.4477], ["Ga", 0.5017, 0.4766, 0.4409], ["Ga", 0.805, 0.7589, 0.4563], ["As", 0.1239, 0.3729, 0.3974], ["As", 0.3813, 0.1205, 0.4034], ["As", 0.1429, 0.8692, 0.4007], ["As", 0.3942, 0.6305, 0.4014], ["As", 0.6325, 0.3561, 0.4004], ["As", 0.872, 0.1233, 0.3983], ["As", 0.6477, 0.8681, 0.4014], ["As", 0.8805, 0.623, 0.4026], ["Ga", 0.9963, 0.251, 0.3547], ["Ga", 0.2562, 0.0016, 0.3559], ["Ga", 0.0037, 0.7485, 0.357], ["Ga", 0.2562, 0.5053, 0.3573], ["Ga", 0.4968, 0.2486, 0.3557], ["Ga", 0.7487, 0.9986, 0.3546], ["Ga", 0.5123, 0.7579, 0.3562], ["Ga", 0.7504, 0.4974, 0.3575], ["As", 0.125, 0.125, 0.3111], ["As", 0.375, 0.375, 0.3111], ["As", 0.125, 0.625, 0.3111], ["As", 0.375, 0.875, 0.3111], ["As", 0.625, 0.125, 0.3111], ["As", 0.875, 0.375, 0.3111], ["As", 0.625, 0.625, 0.3111], ["As", 0.875, 0.875, 0.3111], ["Ga", 0.0, 0.0, 0.2666], ["Ga", 0.25, 0.25, 0.2666], ["Ga", 0.0, 0.5, 0.2666], ["Ga", 0.25, 0.75, 0.2666], ["Ga", 0.5, 0.0, 0.2666], ["Ga", 0.75, 0.25, 0.2666], ["Ga", 0.5, 0.5, 0.2666], ["Ga", 0.75, 0.75, 0.2666], ["As", 0.125, 0.375, 0.2222], ["As", 0.375, 0.125, 0.2222], ["As", 0.125, 0.875, 0.2222], ["As", 0.375, 0.625, 0.2222], ["As", 0.625, 0.375, 0.2222], ["As", 0.875, 0.125, 0.2222], ["As", 0.625, 0.875, 0.2222], ["As", 0.875, 0.625, 0.2222], ["Ga", 0.0, 0.25, 0.1778], ["Ga", 0.25, 0.0, 0.1778], ["Ga", 0.0, 0.75, 0.1778], ["Ga", 0.25, 0.5, 0.1778], ["Ga", 0.5, 0.25, 0.1778], ["Ga", 0.75, 0.0, 0.1778], ["Ga", 0.5, 0.75, 0.1778], ["Ga", 0.75, 0.5, 0.1778], ["As", 0.125, 0.125, 0.1333], ["As", 0.375, 0.375, 0.1333], ["As", 0.125, 0.625, 0.1333], ["As", 0.375, 0.875, 0.1333], ["As", 0.625, 0.125, 0.1333], ["As", 0.875, 0.375, 0.1333], ["As", 0.625, 0.625, 0.1333], ["As", 0.875, 0.875, 0.1333], ["Ga", 0.9981, 0.005, 0.0906], ["Ga", 0.2449, 0.2569, 0.0875], ["Ga", 0.9974, 0.4985, 0.0892], ["Ga", 0.2608, 0.7403, 0.092], ["Ga", 0.4986, 0.005, 0.0875], ["Ga", 0.7427, 0.2554, 0.0874], ["Ga", 0.5053, 0.497, 0.0854], ["Ga", 0.7429, 0.7527, 0.0889], ["As", 0.1156, 0.379, 0.0399], ["As", 0.3662, 0.1267, 0.0443], ["As", 0.1214, 0.8592, 0.0559], ["As", 0.3785, 0.6383, 0.0392], ["As", 0.5998, 0.3513, 0.0385], ["As", 0.8762, 0.128, 0.0444], ["As", 0.6281, 0.8823, 0.0414], ["As", 0.8641, 0.6199, 0.045], ["Ga", 0.9839, 0.2545, 0.995], ["Ga", 0.2384, 0.9777, 0.0119], ["Ga", 0.9939, 0.7545, 0.0104], ["Ga", 0.2168, 0.5376, 0.0027], ["Ga", 0.4236, 0.0895, 0.9715], ["Ga", 0.7852, 0.9757, 0.0001], ["Ga", 0.4809, 0.7951, 0.9943], ["Ga", 0.7575, 0.4626, 0.0103], ["Zr", 0.9739, 0.3148, 0.6064], ["O", 0.4505, 0.546, 0.909], ["O", 0.8799, 0.9844, 0.7899], ["Si", 0.5461, 0.8014, 0.681], ["O", 0.5837, 0.431, 0.5899], ["O", 0.5786, 0.1164, 0.9648], ["O", 0.5501, 0.9503, 0.5476], ["O", 0.2236, 0.2724, 0.4974], ["O", 0.279, 0.506, 0.5226], ["O", 0.645, 0.841, 0.6481], ["Si", 0.4992, 0.9641, 0.7616], ["O", 0.2888, 0.7928, 0.7401], ["Si", 0.7003, 0.6931, 0.7356], ["Zr", 0.4366, 0.505, 0.5706], ["Zr", 0.4373, 0.8335, 0.5332], ["O", 0.9122, 0.872, 0.9827], ["Si", 0.107, 0.5208, 0.7892], ["O", 0.4217, 0.2238, 0.6186], ["O", 0.3506, 0.1307, 0.8549], ["O", 0.1009, 0.6618, 0.9765], ["Zr", 0.6656, 0.1211, 0.9134], ["O", 0.7493, 0.22, 0.7664], ["O", 0.0761, 0.9176, 0.743], ["O", 0.0234, 0.492, 0.6035], ["O", 0.2904, 0.7293, 0.5021], ["O", 0.4136, 0.3479, 0.5413], ["O", 0.5739, 0.7201, 0.9531], ["O", 0.1827, 0.2783, 0.8758], ["O", 0.3471, 0.0163, 0.6382], ["O", 0.8518, 0.2421, 0.6413], ["O", 0.5461, 0.2338, 0.8868], ["O", 0.8053, 0.0379, 0.9468], ["O", 0.6517, 0.1523, 0.6642], ["O", 0.0966, 0.6422, 0.5421], ["Si", 0.8211, 0.9984, 0.8344], ["Si", 0.3096, 0.552, 0.9149], ["O", 0.8553, 0.3899, 0.5686], ["O", 0.634, 0.7028, 0.7832], ["O", 0.9372, 0.4327, 0.895], ["O", 0.7426, 0.881, 0.8456], ["O", 0.3121, 0.1491, 0.9357], ["O", 0.3275, 0.8346, 0.5828], ["O", 0.8931, 0.7134, 0.5081], ["O", 0.0638, 0.325, 0.6799], ["O", 0.8627, 0.6586, 0.6168], ["O", 0.074, 0.4994, 0.7406], ["Si", 0.3082, 0.6712, 0.7636], ["O", 0.6564, 0.7279, 0.483], ["O", 0.0438, 0.6391, 0.8959], ["O", 0.1763, 0.123, 0.7086], ["Zr", 0.5798, 0.2779, 0.6304], ["Si", 0.5339, 0.6729, 0.8186], ["O", 0.1718, 0.4025, 0.806], ["Si", 0.6292, 0.623, 0.5146], ["O", 0.1253, 0.0756, 0.8873], ["O", 0.1011, 0.951, 0.5225], ["O", 0.189, 0.6349, 0.7895], ["Zr", 0.9416, 0.8815, 0.5289], ["Si", 0.8564, 0.2963, 0.7848], ["O", 0.7973, 0.2623, 0.9026], ["Si", 0.8248, 0.386, 0.9254], ["O", 0.1897, 0.8704, 0.6532], ["Si", 0.0575, 0.8161, 0.6395], ["Si", 0.3243, 0.8762, 0.6302], ["O", 0.9279, 0.5046, 0.6773], ["O", 0.5594, 0.7535, 0.8616], ["O", 0.4035, 0.6796, 0.8028], ["Zr", 0.2298, 0.9545, 0.7228], ["O", 0.664, 0.2125, 0.5723], ["Si", 0.248, 0.3836, 0.8482], ["Zr", 0.6065, 0.6117, 0.9094], ["O", 0.9506, 0.2403, 0.8169], ["O", 0.0358, 0.2097, 0.565], ["O", 0.5191, 0.6676, 0.5468], ["O", 0.5973, 0.6745, 0.7003], ["O", 0.7925, 0.026, 0.617], ["Si", 0.3232, 0.3736, 0.5037], ["O", 0.4146, 0.8928, 0.4719], ["Zr", 0.135, 0.119, 0.5266], ["Si", 0.1251, 0.7141, 0.9285], ["O", 0.9912, 0.5432, 0.8206], ["O", 0.2661, 0.4744, 0.9536], ["O", 0.5748, 0.9772, 0.8908], ["Zr", 0.9304, 0.5636, 0.542], ["O", 0.1136, 0.0383, 0.9817], ["O", 0.0007, 0.8493, 0.5945], ["O", 0.5417, 0.3918, 0.6769], ["Si", 0.3122, 0.1368, 0.6112], ["O", 0.8536, 0.0692, 0.6972], ["O", 0.5224, 0.9121, 0.8094], ["Zr", 0.8047, 0.8411, 0.6204], ["O", 0.1497, 0.602, 0.4599], ["Si", 0.4566, 0.2294, 0.8485], ["O", 0.3758, 0.3856, 0.4575], ["Si", 0.599, 0.8936, 0.8522], ["O", 0.7802, 0.8067, 0.729], ["Zr", 0.7007, 0.3711, 0.5401], ["O", 0.964, 0.4674, 0.4946], ["O", 0.738, 0.5625, 0.539], ["O", 0.3564, 0.5704, 0.7325], ["O", 0.609, 0.0537, 0.7565], ["Zr", 0.9058, 0.9338, 0.7302], ["O", 0.1981, 0.2042, 0.6329], ["O", 0.3622, 0.5201, 0.625], ["Si", 0.1944, 0.6216, 0.5072], ["O", 0.9988, 0.2019, 0.9403], ["Si", 0.6482, 0.1498, 0.7902], ["O", 0.8226, 0.6189, 0.8653], ["O", 0.9061, 0.0439, 0.8724], ["O", 0.5679, 0.5012, 0.4961], ["O", 0.7206, 0.4837, 0.9314], ["Si", 0.2496, 0.1467, 0.8911], ["O", 0.7812, 0.5805, 0.7476], ["O", 0.9054, 0.8932, 0.4635], ["O", 0.8667, 0.3742, 0.9752], ["O", 0.788, 0.3941, 0.8131], ["O", 0.3689, 0.0153, 0.7565], ["O", 0.0873, 0.8475, 0.924], ["O", 0.4164, 0.799, 0.6583], ["Si", 0.9702, 0.5851, 0.6375], ["O", 0.2637, 0.6883, 0.9193], ["O", 0.5273, 0.8728, 0.7241], ["O", 0.7723, 0.865, 0.5614], ["O", 0.53, 0.2148, 0.8052], ["O", 0.2431, 0.5059, 0.8728], ["Zr", 0.7053, 0.0481, 0.5465], ["O", 0.7131, 0.0988, 0.8332], ["O", 0.106, 0.1139, 0.461], ["O", 0.3787, 0.9236, 0.9795], ["Si", 0.1857, 0.2417, 0.6825], ["O", 0.383, 0.3509, 0.8407], ["O", 0.0758, 0.6762, 0.6492], ["Si", 0.9532, 0.5613, 0.8708], ["Zr", 0.7577, 0.557, 0.8092], ["O", 0.912, 0.3463, 0.742], ["Zr", 0.3907, 0.4656, 0.6838], ["O", 0.5931, 0.5523, 0.8375], ["O", 0.8663, 0.0456, 0.5258], ["Si", 0.9928, 0.4188, 0.7105], ["O", 0.2787, 0.1032, 0.5641], ["O", 0.6355, 0.0789, 0.4791], ["O", 0.9489, 0.8603, 0.6691], ["Zr", 0.991, 0.2073, 0.8774], ["Si", 0.7882, 0.1199, 0.6561], ["O", 0.2875, 0.3314, 0.6963], ["Zr", 0.9997, 0.9938, 0.9404], ["O", 0.7516, 0.2902, 0.4914]]}, "definitions": "The barrier for holes is the channel's valence edge less the insulator's, and that for electrons is the insulator's conduction edge less the channel's. By our own rule, the glass's valence edge passes over one filled level for every 20 anions, which in oxides usually puts it 0.2 to 0.7 eV under the highest, and with nitrogen can put it further. Its conduction edge passes over up to as many empty levels that are spread over fewer than ten atoms.", "run_times": ["r²SCAN and HSE06 on the channel's crystal in our DFT code (8 atoms): 46 s on 16 vCPUs (Intel Xeon).", "melt, quench and vibrations of the glass with PET-MAD, 6 runs (105 atoms): 914 to 1,838 s each on 4 vCPUs (AMD EPYC, Intel Xeon).", "r²SCAN relaxation of the glass in our DFT code, 6 runs (105 atoms): 167 to 313 s each on 16 vCPUs (AMD EPYC).", "levels of the glass in our DFT code, once with HSE06 and twice with dielectric-dependent PBE0, 6 runs (105 atoms): 193 to 270 s each on 16 vCPUs (AMD EPYC).", "melt and quench of the insulator on the channel with PET-MAD, 10 runs (235 atoms): 821 to 1,258 s each on 16 vCPUs (AMD EPYC).", "r²SCAN relaxation of the stack in our DFT code, 10 runs (235 atoms): 200 to 615 s each on 16 vCPUs (AMD EPYC, Intel Xeon)."]}